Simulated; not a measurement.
{"formula": "CaAu2Si2", "space_group": "I4/mmm", "property": "Bader charges", "method": {"name": "r²SCAN, with Bader's analysis of the density", "program": "our DFT code", "known_error": "In our tests on over 100 crystals, our DFT code's and VASP's mean charges of an element differed by 0.01 e in the median, and by about 0.3 e at most, in perchlorates, where our DFT code's match a calculation with all the electrons."}, "notes": ["A Bader charge is not an oxidation state: in a salt it's usually smaller, and in an alloy it also counts how the atoms share the space.", "Our own script averages the atoms' charges, and gives any maximum of the density on a bond between two like atoms of a non-metal or metalloid to those atoms.", "Electrons between the atoms, as in an electride, count as an atom's unless the density has a maximum there.", "The values leave out spin–orbit coupling."], "values": {"mean_charges_e": {"Ca": 1.44, "Au": -0.89, "Si": 0.17}, "mean_basin_volumes_Å3": {"Ca": 13.6, "Au": 23.4, "Si": 16.9}}, "structure": {"cell": {"a": 4.339, "c": 10.019}, "sites": [["Ca", "2a", 0, 0, 0], ["Au", "4d", 0, 0.5, 0.25], ["Si", "4e", 0, 0, 0.3846]], "relaxed_in": "r²SCAN", "starting_structure": "a calculated one from the Materials Project"}, "ground_state": {"method": "r²SCAN", "program": "our DFT code", "energy_above_hull_meV_per_atom": 0, "magnetic_order": "none"}, "run_times": {"this_property": ["Our DFT code, r²SCAN single point with Bader charges (5 atoms, 972 k-points): 11 s on 4 vCPUs (Intel Xeon)."]}}